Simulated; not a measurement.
{"formula": "Cs4SnBr6", "space_group": "R-3c", "property": "band gap under pressure", "method": {"name": "r²SCAN+rVV10, from cells of slightly less and more volume with the shape and atoms relaxed, at 0 K", "program": "dft", "known_error": "In our tests of r²SCAN on nine mostly stiff crystals without moments, the gap's dE/d ln V was on average 1.0 eV from the measured one and its dE/dP 7 meV per GPa, though a soft crystal's error per GPa can be many times that."}, "notes": ["The slopes leave out spin–orbit coupling, which can change them.", "The remaining notes are on the crystal's structure and ground state.", "The gap of a halide in r²SCAN+rVV10 is typically 25 to 35% too narrow, by our tests."], "structure": {"cell": {"a": 13.548, "c": 17.217}, "sites": [["Cs", "6a", 0, 0, 0.25], ["Cs", "18e", 0.3761, 0, 0.25], ["Sn", "6b", 0, 0, 0], ["Br", "36f", 0.0288, 0.193, 0.3992]], "relaxed_in": "r²SCAN+rVV10", "starting_structure": "a calculated one from the Materials Cloud three-dimensional crystals database, as copied in the data set Massive Atomic Diversity"}, "values": {"gap_slope_with_pressure_meV_per_GPa": -78.3, "gap_slope_with_log_volume_eV": 1.13, "least_direct_gap_slope_with_log_volume_eV": 1.01, "hydrostatic_bulk_modulus_GPa": 14.5}, "ground_state": {"method": "r²SCAN+rVV10", "program": "dft", "energy_above_hull_meV_per_atom": 0, "band_gap_eV": 3.55, "band_gap_with_spin_orbit_eV": 3.47, "magnetic_order": "none"}, "notes_on_the_results": {"notes": ["With 2% less and more volume (steps of 0.02 in ln V), and the shape and atoms relaxed, the pressure changes by +0.30 and −0.27 GPa, which is a bulk modulus of 14.5 GPa. Each 1% of volume changes a by 0.38% and c by 0.24%.", "The r²SCAN+rVV10 gap changes by −23 meV when squeezed and by +22 meV when stretched, so dE/d ln V is 1.13 eV and dE/dP is −78.3 meV per GPa.", "The least direct gap changes by −21 meV when squeezed and by +20 meV when stretched, so its dE/d ln V is 1.01 eV and its dE/dP is −69.8 meV per GPa."]}, "run_times": {"this_property": ["r²SCAN+rVV10 relaxation in a fixed cell, 5 runs (22 atoms, 54 k-points): from 13 s (1 step) to 40 s (3 steps) on 16 vCPUs (AMD EPYC), summing to 1.8 min.", "r²SCAN+rVV10 single point with band energies, 3 runs (22 atoms, 3×3×3 k-mesh, bands at 22 k-points): 14 to 16 s each on 16 vCPUs (AMD EPYC), summing to 46 s.", "Together these used 41 vCPU-minutes."]}}